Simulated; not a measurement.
{"formula": "Zr4Cu2S", "space_group": "C2/m", "property": "relaxed structure and formation energy", "method": {"name": "r²SCAN", "program": "dft", "known_error": "On alloys and other crystals with few anions or none in our tests, it missed measured formation enthalpies by 0.05 eV per atom and volumes by 1.5% on average. Its competing phases and elements may have used any of our builds. Put on one zero, their energies agreed within 0.13 meV per atom in nine of ten, but about one magnetic run in fifty ended in another state."}, "notes": ["A learned potential took the relaxation's first steps, and DFT finished it. No distortion of lower symmetry was looked for, except any that an order of spins or orbitals brings, so the crystal may be unstable against one.", "The hull is built from a list of measured and predicted phases of these elements, in the same method. Most of those were relaxed by a learned potential and then loosely by DFT, which in a few left the potential's cell as it was.", "In our tests the cohesive energies of 22 transition metals missed by 0.4 eV per atom on average, and a compound carries its elements' errors in proportion.", "The states at the Fermi level are averaged over about 0.1 eV.", "A label such as Zr1 counts that element's sites, in the structure's order.", "Our list of phases has no other structure of this formula, so none was compared."], "structure": {"cell": {"a": 11.276, "b": 3.602, "c": 7.933, "beta": 124.93}, "sites": [["Zr", "4i", 0.088, 0, 0.3771], ["Zr", "4i", 0.3196, 0, 0.9082], ["Cu", "4i", 0.382, 0, 0.3335], ["S", "2a", 0, 0, 0]], "relaxed_in": "r²SCAN", "before_relaxation": {"source": "a calculated one from the Alexandria database", "space_group": "C2/m", "cell": {"a": 11.28, "b": 3.623, "c": 7.938, "beta": 124.48}, "sites": [["Zr", "4i", 0.0902, 0, 0.3779], ["Zr", "4i", 0.3203, 0, 0.9098], ["Cu", "4i", 0.3814, 0, 0.3338], ["S", "2a", 0, 0, 0]]}}, "values": {"formation_energy_eV_per_atom": -0.6, "energy_above_hull_meV_per_atom": 35, "cohesive_energy_eV_per_atom": 5.39, "band_gap_eV": 0.0, "states_at_fermi_level_per_eV_per_atom": 0.81, "unenhanced_sommerfeld_coefficient_mJ_per_K2_per_mol_of_atoms": 1.9, "density_g_per_cm3": 6.59, "volume_Å3_per_atom": 18.87, "magnetic_order": "none", "dimensions_of_bonding": 3, "is_polar": false, "nearest_neighbours_Å": {"Cu–Cu": 2.45, "Zr–S": 2.49}, "neighbours": {"Zr1": "1 S at 2.56 Å, 4 Cu (2 at 2.78 and 2 at 2.80 Å) and 10 Zr at 3.46 to 3.65 Å [1 more Cu at 3.52 Å]", "Zr2": "2 S at 2.49 Å, 3 Cu (2 at 2.66 and 1 at 3.03 Å) and 10 Zr at 3.23 to 3.65 Å", "Cu": "1 Cu at 2.45 Å and 7 Zr at 2.66 to 3.03 Å", "S": "6 Zr (4 at 2.49 and 2 at 2.56 Å) [SZr₆ octahedron]"}, "lowest_mixture_of_other_formulas": [{"formula": "Zr6CuS2", "space_group": "Pnnm", "share_of_atoms": 0.623, "formation_energy_eV_per_atom": -0.885, "structure_is_by_analogy": true}, {"formula": "Zr7Cu10", "space_group": "Cmce", "share_of_atoms": 0.368, "formation_energy_eV_per_atom": -0.183, "structure_is_from": "the Materials Project"}, {"formula": "ZrS", "space_group": "P-6m2", "share_of_atoms": 0.009, "formation_energy_eV_per_atom": -1.859, "structure_is_by_analogy": true}], "energy_above_that_mixture_meV_per_atom": 35}, "notes_on_the_results": {"notes": ["The formation energy is relative to ω-Zr (lower in r²SCAN than its usual form), fcc Cu and orthorhombic S₈.", "No lower state came from starting with parallel or opposed spins."]}, "run_times": {"relaxation_and_ground_state": ["The learned potential PET-MAD, first guess at the structure, which DFT may not use (7 atoms): 14 s on 4 vCPUs (AMD EPYC).", "r²SCAN single point, 9 runs (7 atoms): from 10 s (288 k-points, light settings) to 29 s (240 k-points, spin-polarised, light settings) on 4 vCPUs (AMD EPYC), summing to 2.8 min.", "r²SCAN single point, 3 runs: from 10 s (7 atoms, 756 k-points) to 16 s (14 atoms, 144 k-points, spin-polarised, light settings) on 16 vCPUs (AMD EPYC), summing to 41 s.", "r²SCAN relaxation (7 atoms, 300 k-points, 7 steps): 11 s on 16 vCPUs (AMD EPYC).", "r²SCAN single point with band energies (7 atoms, 375 k-points, bands at 429 k-points): 11 s on 16 vCPUs (AMD EPYC).", "Together these used 29 vCPU-minutes."]}}